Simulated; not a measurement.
{"formula": "HfO2", "space_group": "P4_2/nmc", "property": "point defect", "of": {"defect": "interstitial As"}, "method": {"name": "DD-RSH-CAM supercell at one k-point, with the atoms relaxed from where r²SCAN left them after a search in PBEsol, and corrected for its size", "program": "VASP 6.6.1, with our DFT code for the band gap and the permittivities, and pydefect 0.10.1 for the correction", "known_error": "This sort of defect wasn't checked systematically, but donors' levels deeper than 0.1 eV were 0.4 eV from measured ones on average, and anion vacancies' 0.2 eV; those tests had no relaxation in the hybrid. This method failed a later check on impurities of many sorts, though it would have passed without the cases in Ge. It missed 6 of 24 measured levels, and we allowed at most a fifth. With each missed one put at a band edge, it was off by 19% of the gap on average, and a guess of mid-gap by 28%. That leaves out 82 more, which it hadn't settled or hadn't been run for. Of the 17 in hosts other than Ge it missed 3, and was off by 14%, against that guess's 25%."}, "notes": ["Charges from +5 to −3 were calculated, in a supercell of 60 atoms whose images lie 9.5 Å apart. There, at one mean-value k-point, away from Γ, VASP relaxed 30 defect structures with PBEsol, and then, with r²SCAN, the best at each charge that the defect held. A relaxation stops, often at its first step in the second functional, once it is predicted to gain under 4 meV more in the first or 8 meV in the second, and that gain is counted. One that runs out of steps may have up to 50 meV left. The size correction (after Kumagai and Oba) uses a static permittivity of 17 to 174 by axis.", "Each charge's spin was chosen at a k-point that splits degenerate levels, and in PBEsol unless another came close there, so a higher one may be the true one. Only its likeliest places were calculated, so a lower one may have been missed. Only the nearest neighbours are listed, so longer bonds may be left out.", "The remaining notes are on the crystal's structure and ground state.", "The gap in r²SCAN is typically 20 to 30% too narrow, by our tests."], "caution": "Some of these results are doubtful; see the notes after them.", "values": {"stable_charges": null, "transition_levels": null}, "structure": {"origin_choice": 2, "cell": {"a": 3.577, "c": 5.203}, "sites": [["Hf", "2a", 0.75, 0.25, 0.75], ["O", "4d", 0.25, 0.25, 0.0539]], "relaxed_in": "r²SCAN", "starting_structure": "a calculated one from the Materials Project"}, "ground_state": {"method": "r²SCAN", "program": "our DFT code", "energy_above_hull_meV_per_atom": 48, "magnetic_order": "none"}, "notes_on_the_results": {"notes": ["The defect's levels aren't settled, since at a charge of +5, +1, −1, −2 and −3 the whole cell rearranged. Started from the same rearrangement, the perfect supercell gains nothing that matters in PBEsol, so the rearrangement is the defect's own, and reaches too far for this cell. The study goes on without counting those runs of the defect, so none of the numbers below is settled. That leaves no calculated state at a charge of −2, though one there may be stable. It may lie far lower, so any formation energy below may be far too high, and any charge beyond those that were calculated is a guess.", "VASP then relaxed the perfect cell and 13 of the defect's structures in DD-RSH-CAM, on the same lattice. The perfect cell's atoms moved by up to 0.02 Å, which gained 0.03 eV, and the defect's structures were given the same moves beforehand. The valence-band top is the perfect cell's highest level, moved by r²SCAN's step from its k-point to the true top. The gap of 7.40 eV is DD-RSH-CAM's by our DFT code on r²SCAN's structure, plus the 0.03 eV by which relaxing widened it at the cell's k-point. These values leave out spin–orbit coupling, which hardly changes the ground state's gap. DD-RSH-CAM's share of exact exchange falls from 100% at short range to 21% at long range, which is the inverse of the crystal's electronic permittivity, and is half way between at 0.3 Å. Where a band edge is made of d levels whose shell isn't full, DD-RSH-CAM's gap can be far too wide: by 1 to 3 eV in the monoxides from MnO to NiO (Liu et al., 2020, J. Phys.: Condens. Matter 32, 015502). In our tests it is 0.7 eV too wide in TiO₂, whose shell is empty, and in LiCoO₂, whose cobalt has no moment, it is 6.5 eV where HSE06 gives 4.2.", "As the Fermi level rises through the gap, the defect's charge goes from +5 to +4, then +3, then −1, then −3. (+5/+4) lies 1.83 eV above the valence-band top and 5.57 eV below the conduction-band bottom. (+4/+3) lies 2.65 eV above the valence-band top and 4.74 eV below the conduction-band bottom. (+3/−1) lies 4.46 eV above the valence-band top and 2.93 eV below the conduction-band bottom. It takes more than one electron at once (negative U), and there the charge +2 lies 1.55 eV higher, +1 lies 0.52 eV higher and 0 lies 0.63 eV higher. (−1/−3) isn't settled: at a charge of −2, a state that holds its hole may be missing. Whatever that state's energy, the charges −1 and −3 cross 5.22 eV above the valence-band top and 2.17 eV below the conduction-band bottom. The charge of −1 may not be stable at all, since the state at a charge of −2 may lie lower.", "Counting from the valence-band top, the study from r²SCAN's energies, in HSE06's gap of 6.4 eV, has (+5/+4) at 0.96 eV; (+4/+3) at 2.00 eV; (+3/−1) at 3.78 eV; (−1/−3) unsettled at 4.49 eV. That puts (+5/+4) 5.41 eV, (+4/+3) 4.37 eV and (+3/−1) 2.59 eV below HSE06's conduction-band bottom.", "At a charge of −3, it has 6 Hf at 2.56 to 2.82 Å and 8 O at 2.60 to 2.71 Å, and 4 O atoms have moved 0.7 to 0.9 Å away from it. At a charge of −1, it has 1 O at 1.83 Å, and one O atom has moved 1.0 Å away from it. At a charge of +3, it has 4 O at 1.74 to 2.00 Å, and one Hf atom has moved 1.5 Å away from it. At a charge of +4, with one unpaired electron and 82% of the atoms' spin on one As and four O, it has 4 O at 1.73 to 1.83 Å, and one Hf atom has moved 1.5 Å away from it. At a charge of +5, it has 5 O at 1.66 to 1.91 Å, and 3 O atoms have moved 0.8 to 1.0 Å off their sites.", "The defect's own relaxation in DD-RSH-CAM gained 0.18 eV at +5, 0.10 eV at +4, 0.10 eV at +3, 0.14 eV at +2, 0.16 eV at +1, 0.09 eV at 0, 0.09 eV at −1 and 0.10 eV at −3.", "At a charge of +4 the defect can capture an electron from the conduction-band bottom, which frees 4.74 eV. Its luminescence isn't settled, since its levels aren't, so these numbers are only for information. The atoms then move, by 6.9 amu^½ Å in mass-weighted distance, and give 1.83 eV to phonons, so the emission peaks at 2.91 eV. Of that relaxation, 0.41 eV is the correction for the cell's size, mostly for the ions' polarisation beyond it. The motion and its forces are only those within the cell. By the forces that set off that motion, the phonons' mean energy is 63 meV, and so the Huang–Rhys factor is 29. That makes the band 0.80 eV wide at half its height in the cold, and 0.87 eV at 300 K. The two states' parabolas cross 1.2 eV up, which is the classical barrier to capture without light. Any error in DD-RSH-CAM's gap passes into these energies.", "At a charge of +5, +1, −1, −2 and −3 at least one starting structure didn't settle, or rearranged the whole cell, and is left out. At a charge of +5 the correction for the cell's size is 1.7 eV. It takes the charge as a point, and hasn't been tested here at so high a charge, so what rests on that state is less sure than usual.", "These further numbers aren't settled. States at a charge of +5, +1, −1, −2 and −3 aren't counted, since the whole cell rearranged before the hybrid's own relaxation. If they are counted, then by DD-RSH-CAM's own states, at +5, +4, +3, +2, +1, 0, −1, −2 and −3, (+5/+3) lies 3.55 eV below the conduction-band bottom, the metastable (−2/−3) lies 3.47 eV below the conduction-band bottom, (+3/−1) lies 2.98 eV below the conduction-band bottom, (−1/−3) lies 2.72 eV below the conduction-band bottom, the uncounted state at a charge of +1 misses being stable by 0.31 eV and the uncounted state at a charge of −2 misses being stable by 0.74 eV.", "No functional gave this defect settled charges or levels, so there are none to compare.", "The remaining notes are on the crystal's structure and ground state.", "The crystal lies 48 meV per atom above another structure of this formula, a measured one (COD 1528988) in space group P2_1/c."]}, "run_times": {"this_property": ["Our DFT code, r²SCAN DFPT permittivity and Born charges with their ground state (6 atoms, 150 k-points, further k-points of its own for the field's response): 22 s on 4 vCPUs (Intel Xeon).", "Our DFT code, RPA@r²SCAN dielectric matrix at one q-point with its ground state (6 atoms, 8 k-points, 597 empty bands, 150 eV screening cutoff): 4 s on 4 vCPUs (AMD EPYC).", "Our DFT code, DD-RSH-CAM single point (6 atoms, 72 k-points): 6 s on 16 vCPUs (AMD EPYC).", "Our DFT code, DD-RSH-CAM's screened stand-in single point with band energies (6 atoms, 72 k-points, bands at 3 k-points): 11 s on 16 vCPUs (AMD EPYC).", "Our DFT code, r²SCAN single point (6 atoms, 150 k-points): 5 s on 4 vCPUs (AMD EPYC).", "Our DFT code, HSE06 single point with band energies (6 atoms, 72 k-points, bands at 3 k-points): 16 s on 16 vCPUs (AMD EPYC).", "Our DFT code, r²SCAN single point with band energies (6 atoms, 256 k-points, bands at 4 k-points): 7 s on 4 vCPUs (AMD EPYC).", "Our DFT code, r²SCAN DFPT Γ-point phonons, permittivity and Born charges with their ground state (6 atoms, 150 k-points, further k-points of its own for the field's response): 28 s on 4 vCPUs (AMD EPYC).", "pydefect, finite-size charge corrections, 57 runs: 2 to 4 s each on 4 vCPUs, summing to 2.4 min.", "Its runs, timed or not, include those on the perfect crystal, and the semilocal search for the defect's structures."]}}